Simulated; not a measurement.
{"formula": "La2Zn15Ga2", "space_group": "R-3m", "property": "Bader charges", "method": {"name": "r²SCAN, with Bader's analysis of the density", "program": "our DFT code", "known_error": "In our tests on over 100 crystals, our DFT code's and VASP's mean charges of an element differed by 0.01 e in the median, and by about 0.3 e at most, in perchlorates, where our DFT code's match a calculation with all the electrons."}, "notes": ["Sites are numbered by element in the order of the structure's list, and are given only where an element's atoms differ by 0.05 e or more.", "A Bader charge is not an oxidation state: in a salt it's usually smaller, and in an alloy it also counts how the atoms share the space.", "Our own script averages the atoms' charges, and gives any maximum of the density on a bond between two like atoms of a non-metal or metalloid to those atoms.", "Electrons between the atoms, as in an electride, count as an atom's unless the density has a maximum there."], "structure": {"cell": {"a": 9.096, "c": 13.084}, "sites": [["La", "6c", 0, 0, 0.335], ["Zn", "9d", 0.5, 0, 0.5], ["Zn", "18f", 0.2977, 0, 0], ["Zn", "18h", 0.1622, 0.8378, 0.4898], ["Ga", "6c", 0, 0, 0.0976]], "relaxed_in": "r²SCAN", "starting_structure": "a calculated one from the Alexandria database"}, "values": {"mean_charges_e": {"La": 1.38, "Zn": -0.15, "Ga": -0.22}, "charges_of_unlike_sites_e": {"Zn1": -0.1, "Zn2": -0.15, "Zn3": -0.19}, "mean_basin_volumes_Å3": {"La": 22.1, "Zn": 15.6, "Ga": 17.6}}, "ground_state": {"method": "r²SCAN", "program": "our DFT code", "energy_above_hull_meV_per_atom": 41, "magnetic_order": "none"}, "run_times": {"this_property": ["Our DFT code, r²SCAN single point with Bader charges (19 atoms, 400 k-points): 24 s on 16 vCPUs (Intel Xeon)."]}}